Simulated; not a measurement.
{"formula": "YAu3", "space_group": "Pm-3n", "property": "band gap", "method": {"name": "HSE06, without phonons or spin–orbit coupling, but for the values that name the coupling", "program": "dft", "known_error": "In our tests HSE06 closed several narrow gaps, of up to 0.3 eV, and an optical one of 0.75 eV. A zero can also be false where the real crystal has a lower symmetry."}, "values": {"band_gap_eV": 0.0, "band_gap_with_spin_orbit_eV": 0.0}, "structure": {"cell": {"a": 5.427}, "sites": [["Y", "2a", 0, 0, 0], ["Au", "6c", 0.25, 0, 0.5]], "relaxed_in": "r²SCAN", "starting_structure": "a calculated one from the Alexandria database"}, "ground_state": {"method": "r²SCAN", "program": "dft", "energy_above_hull_meV_per_atom": 23, "band_gap_eV": 0.0, "band_gap_with_spin_orbit_eV": 0.0, "magnetic_order": "none"}, "notes_on_the_results": {"notes": ["When HSE06 is made self-consistent with spin–orbit coupling, there is still no gap.", "The remaining notes are on the crystal's structure and ground state.", "The crystal lies 23 meV per atom above another structure of this formula, one from the Materials Project in space group Pmmn."]}, "run_times": {"this_property": ["HSE06 single point with band energies (8 atoms, 5×5×5 k-mesh, bands at 7 k-points): 30 s on 16 vCPUs (Intel Xeon).", "r²SCAN+SOC single point with band energies (8 atoms, 256 k-points, with a search for the band edges over many further k-points): 10 s on 16 vCPUs (Intel Xeon).", "HSE06+SOC single point with band energies (8 atoms, 5×5×5 k-mesh, bands at 4 k-points): 2.9 min on 32 vCPUs (Intel Xeon).", "Together these used 1.7 vCPU-hours."]}}